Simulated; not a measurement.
{"property": "capture of carriers at a defect's level", "host": "diamond", "formula": "C", "space_group": "Fd-3m", "defect": "Ge on a site of C next to a vacancy of C", "symbol": "Ge_C–v_C", "level": "(-1/-2)", "series": ["Capture at the levels of Ge_C–v_C in diamond", "Capture at the (-1/-2) level of Ge_C in diamond, alone and with a neighbouring defect", "Capture at the (-1/-2) level of v_C in diamond, alone and with a neighbouring defect"], "method": "Every value is calculated by DFT, and not measured, in our plane-wave PAW DFT code. Each is under its method's name: the screened hybrid HSE06; DD-r²SCAN, which is r²SCAN with a share of 1/ε∞ = 0.173 of unscreened exact exchange; the middle-range hybrid HISS; or plain r²SCAN, whose gap is too narrow. The cell has 216 sites, on r²SCAN's lattice, with a shifted 2×2×2 k-mesh and smooth cutoffs centred on 390 eV (HSE06, DD-r²SCAN, HISS and r²SCAN). Each charge's start came from a search of many sites, shapes and spins in r²SCAN and HSE06, on an earlier build. HSE06 relaxed those starts. To find two states that a downhill path joins, one charge's structure is then given the other charge and relaxed. Each method relaxed both states at those spins, and followed each along the line through the minima, with closed shells kept unpolarised. Lower electronic states were searched for at both minima's structures, and not at the other points. The points take a looser SCF tolerance than the default, which moved a test's energy by under 0.2 meV. Where the carrier leaves its orbital on the defect, the difference of the two curves is extended as a straight line. Levels have Kumagai and Oba's correction (Phys. Rev. B 89, 195205), and count from that method's own band edges. Cross-sections follow Alkauskas, Yan and Van de Walle (Phys. Rev. B 90, 075202), on each method's anharmonic curves. All take HSE06's electron–phonon coupling with the bands within 26 meV of the edge, uncorrected for the cell's charge, and a point charge's Sommerfeld factor at HSE06's harmonic mean mass. That analysis is by our own code. There is no spin–orbit coupling, dispersion term, vibrational entropy or narrowing of the gap by vibrations.", "lab_check": {"result": "This kind missed most of the marks that were set before it was compared with measurements. Only its levels passed. The figures are HSE06's, mostly for Si, Ge and GaN, and no gate oxide or silicon nitride was checked.", "levels": "Passed in HSE06 and DD-r²SCAN, and missed in the other two. 55 of 57 were found, and missed by 0.13 eV on average (10% of the gap), and by up to 0.67. DD-r²SCAN's missed by 0.13, HISS's by 0.18 and r²SCAN's by 0.28. Differences within a host missed by 0.14 eV, which is 90% of their mean size, though those over 0.2 eV had the right sign in 93% of pairs. The only three in oxides (Ga₂O₃ and ZnO) were all about 0.4 eV too shallow (34 to 71% of their depth). HSE06's gaps of GaN and AlN are 8% too narrow, and the other hybrids' 5 to 16% too wide. Oxides' gaps may be further off.", "relaxation_energies": "Missed. 20 were too large by 0.17 eV on average (53% of the measured mean), as an offset and not a factor, and the other hybrids' were larger still. In GaN about 0.07 eV of that comes from how the measured ones are defined. Changes within a host were good to 28%, and those over 0.1 eV had the right sign in 96% of pairs. Ten phonon energies were 37% too low, largely as they leave out the ions beyond the cell.", "light": "Missed. All 16 energies were too low, by 0.45 eV on average (17%; DD-r²SCAN's missed by 12% and HISS's by 11%) and by up to 1.3 in ZnO, though changes over 0.2 eV within a host all had the right sign. Ten widths in GaN were within 11% on average, but their order was unreliable.", "cross_sections": "Missed badly. 30 of 44 got a value. The 16 that release under three times their relaxation energy were off by a median factor of 10, and by up to 10⁵. The other 14 were off by a median factor of about 6,000, and by up to 10¹⁰ or more, nearly all too low, as were all 7 at attractive centres.", "barriers": "Missed. The cross-sections' own had a value for only 11, which missed by 0.02 eV on average, or as much as their size. Of the 16 classical barriers on the curves, 8 were under 0.1 eV, and the rest were 0.12 to 2.3 eV. So a high barrier or a small cross-section here doesn't show that the real capture is slow."}, "known_error": "A random sample, of 69 levels of 25 defects, was repeated in HSE06 in a cell about twice as large, at one k-point. In gaps over 2 eV the levels moved by 0.3% of the gap on average, the relaxation energies by 1.5% of their mean and the barriers by 5% of theirs. In narrower gaps those were 1.3%, 7% and 27%, the last mostly in a few cases. Cross-sections typically moved under twofold, but at worst by over 10⁵ (in Ge). By the later, fuller set of those repeats, about one in nine distances between the minima, and one in seven Huang–Rhys factors, moved by 10% or more. Searching 26 crossings in all coordinates changed their barriers by about 20% of their mean, and lowered 5 by over 0.1 eV. In a small cell, VASP's HSE06 repeated 172 sums of the two relaxation energies to 0.3% of their mean in the wider gaps, and to 0.5% in the narrower. In one more it ended in another electronic state, and was 55% higher. A barrier that rests on an extended curve is rough. Searching 61 defects again, with three times the random moves, found a lower state at 7 of their 183 stable charges (4%).", "definitions": "Q is the mass-weighted distance along the straight line from the higher charge's minimum (x = 0) to the lower's (x = 1). A charge's relaxation energy is its energy at the other's structure above its own minimum. Its phonon energy is from the cell's curvature along Q about that minimum, and its Huang–Rhys factor counts the phonons in its relaxation. A barrier on the curves is the least classical energy at which the two states meet, with the carrier at its band's edge. Tunnelling or a crossing off the line can make a real activation energy far lower, and a repulsive centre's field adds to it. Marcus's is (released − λ)²/4λ, for the mean relaxation energy λ, where the two are within twofold. A capture is inverted if it releases more than the final charge's relaxation energy. Light's energies are vertical ones, between the level and that band's edge. They're given where they lie in the gap and both charges keep the carrier on the defect, and don't show that it glows. A width is at half height, for a Gaussian. It takes one vibration along the line for all those in the cell, and so is narrower than they would give wherever soft and stiff ones both take part. A cross-section is for direct capture by many phonons alone, into one final structure, and is the coefficient over √(3kT/m), with the density-of-states mass. It leaves out capture through excited or hydrogen-like states, other vibrations, Auger capture and light, so a real one can be far larger. The carrier is taken to be in its band, though many oxides trap holes by themselves. A host's atom between the sites, with an empty site beside it, has sometimes just swung aside by about 1 Å, with its bonds whole. A small v is a vacancy.", "band_gap_eV": {"HSE06": 5.29, "DD-r²SCAN": 5.59, "HISS": 6.02, "r²SCAN": 4.36}, "level_above_valence_band_eV": {"HSE06": 2.76, "DD-r²SCAN": 2.87, "HISS": 2.99, "r²SCAN": 2.38}, "distance_between_the_minima_u½Å": {"HSE06": 0.21, "DD-r²SCAN": 0.22, "HISS": 0.39, "r²SCAN": 0.16}, "longest_move_of_an_atom_Å": {"HSE06": 0.02, "DD-r²SCAN": 0.02, "HISS": 0.04, "r²SCAN": 0.01}, "states": [{"charge": -1, "net_spin_μB": 1, "structure_in_HSE06": "One Ge lies about midway between a 4-fold site of C and a 4-fold site of C, both empty, with 6 C at 2.01 to 2.03 Å.", "relaxation_energy_eV": {"HSE06": 0.05, "DD-r²SCAN": 0.06, "HISS": 0.06, "r²SCAN": 0.03}, "phonon_energy_meV": {"HSE06": 99, "DD-r²SCAN": 100, "HISS": 56, "r²SCAN": 94}, "Huang_Rhys_factor": {"HSE06": 0.55, "DD-r²SCAN": 0.57, "HISS": 1.1, "r²SCAN": 0.29}}, {"charge": -2, "net_spin_μB": 0, "structure_in_HSE06": "One Ge lies about midway between a 4-fold site of C and a 4-fold site of C, both empty, with 6 C at 2.01 Å.", "relaxation_energy_eV": {"HSE06": 0.06, "DD-r²SCAN": 0.06, "HISS": 0.09, "r²SCAN": 0.03}, "phonon_energy_meV": {"HSE06": 101, "DD-r²SCAN": 102, "HISS": 71, "r²SCAN": 105}, "Huang_Rhys_factor": {"HSE06": 0.55, "DD-r²SCAN": 0.58, "HISS": 1.3, "r²SCAN": 0.33}}], "electron_capture": {"reaction": "Ge_C–v_C(-1) + e⁻ → Ge_C–v_C(-2)", "centre": "repulsive", "energy_released_eV": {"HSE06": 2.53, "DD-r²SCAN": 2.72, "HISS": 3.03, "r²SCAN": 1.98}, "barrier_rests_on_an_extended_curve_in": "HISS and r²SCAN", "barrier_on_the_curves_eV": {"HSE06": "over 2.5", "DD-r²SCAN": "over 2.5", "HISS": "over 2.5", "r²SCAN": "over 2.5"}, "Marcus's_barrier_eV": {"HSE06": "over 2.5", "DD-r²SCAN": "over 2.5", "HISS": "over 2.5", "r²SCAN": "over 2.5"}, "emitted_light_eV": {"HSE06": 2.47, "DD-r²SCAN": 2.66, "HISS": 2.94, "r²SCAN": 1.95}, "its_width_at_0_K_eV": {"HSE06": 0.18, "DD-r²SCAN": 0.18, "HISS": 0.21, "r²SCAN": 0.15}, "absorbed_light_that_frees_the_carrier_eV": {"HSE06": 2.58, "DD-r²SCAN": 2.78, "HISS": 3.09, "r²SCAN": 2.01}, "doubts_on_the_cross_section": "In HSE06 the capture releases over three times its relaxation energy, where one vibration gives far too little, and other routes usually take over. The coupling is that of one of several orbitals of nearly the same energy, so the carrier's own may differ.", "direct_multiphonon_cross_section_at_300_K_cm²": {"HSE06": "under 1e-24", "DD-r²SCAN": "under 1e-24", "HISS": "under 1e-24", "r²SCAN": "under 1e-24"}, "in_HSE06": {"coupling_eV_per_u½Å": 0.033, "coupling_taken_at": "Ge_C–v_C(-2)", "Sommerfeld_factor_at_300_K": 0.00065}}, "hole_capture": {"reaction": "Ge_C–v_C(-2) + h⁺ → Ge_C–v_C(-1)", "centre": "attractive", "energy_released_eV": {"HSE06": 2.76, "DD-r²SCAN": 2.87, "HISS": 2.99, "r²SCAN": 2.38}, "barrier_rests_on_an_extended_curve_in": "HSE06, DD-r²SCAN and HISS", "barrier_on_the_curves_eV": {"HSE06": "over 2.5", "DD-r²SCAN": "over 2.5", "HISS": "over 2.5", "r²SCAN": "not found, as the level stops moving"}, "Marcus's_barrier_eV": {"HSE06": "over 2.5", "DD-r²SCAN": "over 2.5", "HISS": "over 2.5", "r²SCAN": "over 2.5"}, "emitted_light_eV": {"HSE06": 2.71, "DD-r²SCAN": 2.81, "HISS": 2.93, "r²SCAN": 2.35}, "its_width_at_0_K_eV": {"HSE06": 0.17, "DD-r²SCAN": 0.18, "HISS": 0.13, "r²SCAN": 0.1}, "absorbed_light_that_frees_the_carrier_eV": {"HSE06": 2.82, "DD-r²SCAN": 2.92, "HISS": 3.08, "r²SCAN": 2.41}, "doubts_on_the_cross_section": "In HSE06 the capture releases over three times its relaxation energy, where one vibration gives far too little, and other routes usually take over. An attractive centre often captures much faster through its hydrogen-like states.", "direct_multiphonon_cross_section_at_300_K_cm²": {"HSE06": "under 1e-24", "DD-r²SCAN": "under 1e-24", "HISS": "under 1e-24"}, "in_HSE06": {"coupling_eV_per_u½Å": 0.032, "coupling_taken_at": "Ge_C–v_C(-1)", "Sommerfeld_factor_at_300_K": 32.0}}, "agreement_between_methods": {"the_level_lies": {"in the gap's upper half": "HSE06, DD-r²SCAN and r²SCAN", "in the gap's lower half": "HISS"}, "the_lower_barrier_on_the_curves_is": {"neither, within 0.05 eV or both too high": "HSE06, DD-r²SCAN and HISS"}, "the_electron's_capture_is": {"inverted": "HSE06, DD-r²SCAN, HISS and r²SCAN"}, "the_hole's_capture_is": {"inverted": "HSE06, DD-r²SCAN, HISS and r²SCAN"}, "range_of_λ_among_the_hybrids_as_percent_of_its_mean": 32}, "atoms_in_HSE06": {"orbital_that_takes_the_carrier": "By Löwdin's projections at x = 0.5 and one k-point, which can make like atoms differ, it has 24% on C5 (mostly p), 24% on C4 (mostly p), 7% on C1 (mostly p) and 7% on C2 (mostly p), and 5% on the half of the atoms that is furthest from the defect.", "bonds_and_near_distances_that_change_most_Å_from_-1_to_-2": ["C5–Ge1 2.028 → 2.007", "C4–Ge1 2.028 → 2.007", "C6–C12 1.527 → 1.518", "C7–C10 1.527 → 1.518", "C9–C13 1.527 → 1.518", "C8–C11 1.527 → 1.518"], "columns": "atom | place at x = 0, in Å from the defect's middle | move to x = 1, in Å | moments at x = 0 and 1, in μB", "nearest_atoms": ["Ge1 | 0.00 0.00 0.00 | 0.00 0.00 0.00 | 0.05 0.00", "C1 | -0.57 1.37 1.35 | 0.00 -0.01 0.01 | 0.04 0.00", "C2 | 0.57 -1.37 -1.35 | 0.00 0.01 -0.01 | 0.04 0.00", "C3 | 1.37 -0.57 1.35 | -0.01 0.00 0.01 | 0.04 0.00", "C4 | -1.38 -1.38 0.57 | 0.02 0.01 0.00 | 0.20 0.00", "C5 | 1.38 1.38 -0.57 | -0.02 -0.01 0.00 | 0.20 0.00", "C6 | 0.45 2.26 -1.38 | 0.01 0.00 -0.01 | 0.01 0.00", "C7 | -0.45 -2.26 1.38 | -0.01 0.00 0.01 | 0.01 0.00", "C8 | -2.26 -0.45 1.38 | 0.00 -0.01 0.01 | 0.01 0.00", "C9 | 2.26 0.45 -1.38 | 0.00 0.01 -0.01 | 0.01 0.00", "C10 | -1.34 -3.14 2.25 | 0.00 0.00 0.00 | 0.01 0.00", "C11 | -3.14 -1.34 2.25 | 0.00 0.00 0.00 | 0.01 0.00", "C12 | 1.34 3.14 -2.25 | 0.00 0.00 0.00 | 0.01 0.00", "C13 | 3.14 1.34 -2.25 | 0.00 0.00 0.00 | 0.01 0.00"]}, "curves_in_HSE06": {"columns": "x | Q in u½Å | the cell's energy in eV above its own minimum, of Ge_C–v_C(-1) | of Ge_C–v_C(-2). Brackets mark a point that the curve leaves out, as one charge's electrons are changing their state there or before it, and a dash one that wasn't obtained.", "points": ["-7.12 | -1.53 | 2.592 | 3.441", "-5.18 | -1.11 | 1.394 | 2.031", "-3.36 | -0.72 | 0.595 | 1.028", "-1.61 | -0.34 | 0.138 | 0.373", "0.00 | 0.00 | 0.000 | 0.056", "0.50 | 0.11 | 0.013 | 0.014", "1.00 | 0.21 | 0.054 | 0.000", "2.59 | 0.55 | (0.184) | 0.143", "4.24 | 0.91 | – | 0.605", "5.92 | 1.27 | – | 1.405", "7.65 | 1.64 | – | 2.605"]}, "repeats": {"HSE06_in_96_sites_at_one_k_point": {"level_above_valence_band_eV": 2.86, "distance_u½Å": 0.21, "relaxation_energies_eV": [0.06, 0.06], "barriers_eV": {"electron": "over 2.5", "hole": "over 2.5"}, "sum_of_that_cell's_own_two_relaxation_energies_at_those_structures_eV": {"HSE06 in our DFT code": 0.115, "HSE06 in VASP 6.6.1, at 600 eV": 0.114}}}, "host_crystal": {"primitive_cell_Å": ["0.0000 1.7799 -1.7799", "-1.7799 -1.7799 0.0000", "0.0000 1.7799 1.7799"], "supercell_matrix": [[-3, 0, 3], [-3, 0, -3], [-3, -6, -3]], "nearest_image_Å": 10.7, "means_over_directions_in_r²SCAN": {"optical_permittivity": 5.78, "static_permittivity": 5.78}, "masses_of_one_band_and_valley_in_HSE06": {"electron": {"density_of_states": 0.48, "harmonic_mean": 0.37}, "hole": {"density_of_states": 0.61, "harmonic_mean": 0.33}}}, "notes_on_the_results": {"notes_with_values_in_HSE06_unless_they_name_another_method": ["In r²SCAN the level stops moving along the line before it reaches the valence band. An excited state, which an extended curve may follow, or other motions could still take it there, so this doesn't show that holes are captured slowly."]}, "run_times": ["HSE06 relaxation and search for lower electronic states in our DFT code, 3 runs (215 atoms): 20 to 37 s each on one H100.", "HSE06 in our DFT code: both charges' relaxations, the points of both curves, and the searches for lower electronic states, 2 runs (95 to 215 atoms): 49 to 222 s each on one H100.", "HSE06 relaxation of the perfect supercell, and band edges in the primitive cell, in our DFT code (216 atoms): 9 s on one H200.", "HSE06 electron–phonon couplings with the band edges in our DFT code (215 atoms): 119 s on one H100.", "DD-r²SCAN in our DFT code: both charges' relaxations, the points of both curves, and the searches for lower electronic states (215 atoms): 236 s on one H100.", "DD-r²SCAN relaxation of the perfect supercell, and band edges in the primitive cell, in our DFT code (216 atoms): 15 s on one H200.", "HISS in our DFT code: both charges' relaxations, the points of both curves, and the searches for lower electronic states (215 atoms): 295 s on one H100.", "HISS relaxation of the perfect supercell, and band edges in the primitive cell, in our DFT code (216 atoms): 27 s on one H200.", "r²SCAN in our DFT code: both charges' relaxations, the points of both curves, and the searches for lower electronic states (215 atoms): 508 s on 32 vCPUs (AMD EPYC).", "r²SCAN relaxation of the perfect supercell, and band edges in the primitive cell, in our DFT code (216 atoms): 27 s on 32 vCPUs (Intel Xeon).", "HSE06 relaxation of the perfect supercell, and band edges in the primitive cell, in our DFT code (96 atoms): 13 s on one H100."]}